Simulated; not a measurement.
{"formula": "YbS", "space_group": "Fm-3m", "property": "the elastic constants, and the bulk, shear and Young's moduli", "method": {"name": "small strains, starting from the crystal as relaxed in BEEF-vdW", "program": "VASP 6.6.1", "run_in": "BEEF-vdW", "as_run": ["VASP strained the relaxed crystal, in BEEF-vdW."], "in_general": "The cell is strained slightly along each independent direction, its atoms are relaxed, and the elastic constants are read from the stresses, in the ground state's own method and magnetic order. The moduli are Hill's means for a dense polycrystal at 0 K. They say how a perfect crystal gives at first, and nothing of when it yields or breaks. Our DFT code, VASP or ABINIT gives the forces and stresses, and our own scripts fit the constants to them. Outside our DFT code they also relax the atoms, and they correct VASP's stress for its cutoff."}, "notes": ["VASP strained the relaxed crystal, in BEEF-vdW."], "structure": {"cell": {"a": 5.668}, "sites": [["Yb", "4a", 0, 0, 0], ["S", "4b", 0.5, 0.5, 0.5]], "relaxed_in": "BEEF-vdW", "starting_structure": "a measured one from the Crystallography Open Database"}, "values": {"bulk_modulus_in_GPa": 53, "shear_modulus_in_GPa": 46, "Young's_modulus_in_GPa": 106}, "notes_on_the_results": {"notes": ["Elastic constants in GPa (atoms relaxed under strains of about 2%): C₁₁ = 139, C₁₂ = 9.5, C₄₄ = 36.1.", "A polycrystal, by Hill's mean: bulk modulus 52.7 GPa, shear modulus 45.8 GPa, Young's modulus 106 GPa, Poisson's ratio 0.16."]}, "run_times": {"this_calculation": ["The learned potential PET-OMat, finite-difference Hessian to precondition DFT's relaxation, 2 runs (2 atoms): 1 s each on 4 vCPUs (AMD EPYC).", "VASP, BEEF-vdW relaxation in a fixed cell for the elastic constants, 2 runs (2 atoms, 20×20×20 k-mesh, 1 step): 2.6 to 3.7 min each on 16 vCPUs (AMD EPYC).", "Together these used 1.7 vCPU-hours."]}}